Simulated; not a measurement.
{"formula": "Au4InSnBi2", "space_group": "Imma", "property": "Mössbauer parameters", "of": {"nucleus": "197Au"}, "method": {"name": "r²SCAN", "program": "dft", "known_error": "Those of linear gold(I) were 11 to 38% too small, and those of square-planar gold(III) up to 1.9 mm/s off, most of all where the measured one is near zero."}, "notes": ["Spin–orbit coupling is left out, which can move the gradients at and beside Au, In, Sn and Bi. In our tests it moved some heavy elements' by next to nothing, and Bi's in Bi₂Se₃ by over half.", "The line was fitted to shifts from −1.47 to +2.45 mm/s, so one outside that range may be further off."], "caution": "Some of these results are doubtful; see the notes after them.", "structure": {"cell": {"a": 8.037, "b": 8.307, "c": 11.573}, "sites": [["Au", "8h", 0, 0.011, 0.2438], ["Au", "8i", 0.2375, 0.25, 0.0051], ["In", "4c", 0.25, 0.25, 0.25], ["Sn", "4a", 0, 0, 0], ["Bi", "4b", 0, 0, 0.5], ["Bi", "4d", 0.25, 0.25, 0.75]], "relaxed_in": "r²SCAN", "starting_structure": "a calculated one from the Alexandria database"}, "values": {"sites": {"Au1": {"isomer_shift_mm_per_s": null, "quadrupole_splitting_mm_per_s": 0.32, "Vzz_1e21_V_per_m2": 2.89, "asymmetry": 0.57, "Vzz_axis": "along a"}, "Au2": {"isomer_shift_mm_per_s": null, "quadrupole_splitting_mm_per_s": -0.37, "Vzz_1e21_V_per_m2": -3.18, "asymmetry": 0.79, "Vzz_axis": "along b"}}}, "ground_state": {"method": "r²SCAN", "program": "dft", "energy_above_hull_meV_per_atom": 55, "magnetic_order": "none"}, "notes_on_the_results": {"notes": ["The parameters are for atoms at rest. Velocities are for the γ ray of 77.3 keV. The splitting has the sign of eQVzz, for the ground level's tabulated quadrupole moment Q of +547 mb (Stone, IAEA, INDC(NDS)-0833, 2021). A site's number counts its element's sites in the structure's order.", "At Au1 the isomer shift comes out as +4.62 mm/s.", "At Au1, a coarser mesh of k-points changes the quadrupole splitting by 0.07 mm/s.", "At Au2 the isomer shift comes out as +4.62 mm/s.", "At Au2, a coarser mesh of k-points changes the quadrupole splitting by 0.03 mm/s.", "By Löwdin's projections in the DFT code, Au1's d orbitals hold 9.65 electrons, and dxy + dx²−y² − (dxz + dyz)/2 − dz² is −0.01, with z along the axis of Vzz; Au2's d orbitals hold 9.65 electrons, and dxy + dx²−y² − (dxz + dyz)/2 − dz² is +0.01, with z along the axis of Vzz. These counts move charge from anions to cations, so they compare only between sites with like neighbours, and to about 0.03 electron. A positive imbalance makes Vzz more positive, but uneven p orbitals, which aren't counted, often outweigh it.", "The isomer shift is against a source in Pt, from the density at the nucleus by a straight line that is fitted to the measured shifts of 12 sites. It misses those by nearly a fifth of their range, so the shift isn't given as a value."]}, "run_times": {"this_property": ["r²SCAN single point with electric field gradients (16 atoms, 8×8×8 k-mesh): 1.8 min on 4 vCPUs (Intel Xeon).", "r²SCAN single point with electric field gradients on a coarser k-mesh as a check (16 atoms, 6×6×6 k-mesh): 65 s on 4 vCPUs (Intel Xeon).", "r²SCAN single point (16 atoms, 6×6×6 k-mesh): 27 s on 16 vCPUs (Intel Xeon).", "Together these used 19 vCPU-minutes."]}}